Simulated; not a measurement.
{"formula": "ZnMnF6", "space_group": "R-3", "property": "electronic permittivity and Born charges", "method": {"name": "HSE06 perturbation theory, with the ions held, on the structure from r²SCAN+U (U = 1.7 eV on Mn), in its magnetic order", "program": "dft", "known_error": "In our tests of HSE06 on 15 magnetic insulators, beside four in which it gave no value or didn't finish, the electronic permittivity was typically 6% from the measured one, and no crystal's mean error was much over 10%, except in two compounds of Eu, whose values were 20 and 51% too high."}, "notes": ["The indices and the reflectance, at normal incidence, hold well below the gap and above the vibrations, and the polarisability is by Clausius and Mossotti's relation. A single permittivity is a mean over directions, and the single index and the reflectance follow from the mean electronic permittivity. The principal indices are listed lowest first, and the birefringence is their spread.", "Tensors have x along a and y in the plane of a and b, and a Born tensor is that of the atom at its site's listed position, with a row for each direction of the field.", "The structure's stability wasn't tested in HSE06.", "The remaining notes are on the crystal's structure and ground state.", "In our tests on five chlorides and bromides, the gap in r²SCAN with a U was up to 1.5 eV too narrow. We have tested no fluoride, whose gap may be several eV too narrow.", "r²SCAN+U can choose the wrong magnetic order, or give one to a crystal that really has none."], "structure": {"cell": {"a": 4.939, "c": 13.283}, "sites": [["Zn", "3a", 0, 0, 0], ["Mn", "3b", 0, 0, 0.5], ["F", "18f", 0.0207, 0.3823, 0.2457]], "relaxed_in": "r²SCAN+U (U = 1.7 eV on Mn)", "starting_structure": "a calculated one from the Materials Project"}, "values": {"electronic_permittivity": 2.71, "refractive_index": 1.65, "principal_refractive_indices": [1.64, 1.64, 1.663], "birefringence": 0.023, "reflectance_below_the_gap": 0.06, "electronic_polarisability_Å3_per_formula_unit": 8.12, "electronic_permittivity_tensor": [[2.69, 0, 0], [0, 2.69, 0], [0, 0, 2.77]], "born_charges_e": [{"site": "Zn", "mean": 2.73, "tensor": [[2.64, -0.45, 0], [0.45, 2.64, 0], [0, 0, 2.92]]}, {"site": "Mn", "mean": 3.94, "tensor": [[3.92, 0.39, 0], [-0.39, 3.92, 0], [0, 0, 3.98]]}, {"site": "F", "mean": -1.11, "tensor": [[-1.14, -0.5, 0.63], [-0.52, -1.05, 0.55], [0.62, 0.55, -1.15]]}]}, "ground_state": {"method": "r²SCAN+U", "program": "dft", "energy_above_hull_meV_per_atom": 0, "magnetic_order": "ferromagnetic"}, "run_times": {"this_property": ["HSE06 single point (8 atoms, 3×3×3 k-mesh, spin-polarised): 10 s on 16 vCPUs (Intel Xeon).", "HSE06 DFPT permittivity and Born charges with their ground state (8 atoms, 3×3×3 k-mesh, further k-points of its own for the field's response, spin-polarised): 71 s on 16 vCPUs (Intel Xeon).", "Together these used 22 vCPU-minutes."]}}